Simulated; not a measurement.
{"formula": "C15H12BrFN2O4", "space_group": "P1", "property": "effective masses", "method": {"name": "r²SCAN+rVV10 without spin–orbit coupling or phonons, as the bare bands' conductivity masses, averaged over each edge's carriers at 300 K", "program": "The DFT code and BoltzTraP2 26.3.1"}, "notes": ["A carrier's mass is the harmonic mean over directions.", "The distance to the next band is the least at one k-point, among the states within 0.1 eV of the edge.", "A density-of-states mass gives the effective density of states at 300 K, and can lie under the conductivity mass where a band isn't parabolic.", "Values are capped at 50 mₑ. A heavier mass is only rough, and the interpolation's noise can make it far too light.", "Coordinates of k are in the reciprocal axes of the conventional cell.", "The remaining notes are on the crystal's structure and ground state.", "In a crystal of molecules, the gap in r²SCAN+rVV10 was typically 35 to 45% narrower than by G₀W₀ in our tests."], "caution": "Some of these results are doubtful; see the notes after them.", "values": {"electron_mass_mₑ": 8.5, "electron_masses_by_direction_mₑ": {"at 13° from [1−10]": 3.8, "at 24° from a": 12, "normal to the ab plane": "over 50"}, "electron_density_of_states_mass_mₑ": 8.9, "effective_density_of_conduction_states_at_300_K_per_cm3": 6.6e+20, "conduction_bottom_at": "zone-boundary point k = (0.5, −0.5, 0)", "distance_to_the_next_conduction_band_eV": 0.16, "hole_mass_mₑ": 19, "hole_masses_by_direction_mₑ": {"at 20° from [011]": 12, "at 25° from the normal to the bc plane": 19, "at 5° from [11−1]": "over 50"}, "hole_density_of_states_mass_mₑ": 14, "effective_density_of_valence_states_at_300_K_per_cm3": 1.4e+21, "valence_top_at": "near k = (0.08, 0.07, 0.1)", "distance_to_the_next_valence_band_eV": 0.16}, "structure": {"cell": {"a": 5.571, "b": 7.344, "c": 9.291, "alpha": 108.16, "beta": 100.87, "gamma": 90.57}, "sites": [["C", "1a", 0, 0, 0], ["C", "1a", 0.0042, 0.2395, 0.4304], ["C", "1a", 0.0664, 0.1309, 0.1663], ["C", "1a", 0.2253, 0.3504, 0.4742], ["C", "1a", 0.2837, 0.2485, 0.2135], ["C", "1a", 0.3647, 0.3581, 0.3673], ["C", "1a", 0.4915, 0.9112, 0.476], ["C", "1a", 0.5326, 0.9943, 0.6355], ["C", "1a", 0.6659, 0.8009, 0.407], ["C", "1a", 0.7508, 0.9686, 0.7268], ["C", "1a", 0.7871, 0.0609, 0.8989], ["C", "1a", 0.8848, 0.7783, 0.4978], ["C", "1a", 0.9285, 0.8635, 0.6574], ["C", "1a", 0.9259, 0.13, 0.2757], ["C", "1a", 0.9381, 0.7918, 0.9892], ["H", "1a", 0.101, 0.8447, 0.7254], ["H", "1a", 0.1596, 0.0038, 0.9487], ["H", "1a", 0.3215, 0.9312, 0.4059], ["H", "1a", 0.3925, 0.2547, 0.1297], ["H", "1a", 0.3955, 0.0787, 0.6891], ["H", "1a", 0.5346, 0.4475, 0.403], ["H", "1a", 0.6303, 0.7321, 0.2828], ["H", "1a", 0.755, 0.0415, 0.2424], ["H", "1a", 0.7813, 0.7741, 0.0387], ["H", "1a", 0.9123, 0.6941, 0.8709], ["H", "1a", 0.8965, 0.2351, 0.5152], ["H", "1a", 1.0222, 0.6943, 0.4446], ["O", "1a", 0.0121, 0.3312, 0.8952], ["O", "1a", 0.119, 0.6638, 0.1807], ["O", "1a", 0.3511, 0.7386, 0.0421], ["O", "1a", 0.6821, 0.3856, 0.9898], ["N", "1a", 0.1528, 0.7252, 0.0781], ["N", "1a", 0.8298, 0.2817, 0.9325], ["Br", "1a", 0.3452, 0.4917, 0.6861], ["F", "1a", 0.5743, 0.0393, 0.9471]], "relaxed_in": "r²SCAN+rVV10", "starting_structure": "a measured one from the Crystallography Open Database"}, "ground_state": {"method": "r²SCAN+rVV10", "program": "dft", "energy_above_hull_meV_per_atom": 450, "magnetic_order": "none"}, "notes_on_the_results": {"notes": ["Electrons, whose edge lies at the zone-boundary point k = (0.5, −0.5, 0): 3.78 mₑ at 13° from [1−10], 12.5 at 24° from a and 93 normal to the ab plane, with a harmonic mean of 8.45. Their density-of-states mass, with all bands and valleys, is 8.89 mₑ. At the edge's own wavevector, the next band lies 0.37 eV higher. Among the states within 0.1 eV of the edge, that vertical distance falls to about 0.16 eV.", "Holes, whose edge lies at a point near k = (0.08, 0.07, 0.1): 12.1 mₑ at 20° from [011], 19.3 at 25° from the normal to the bc plane and 52 at 5° from [11−1], with a harmonic mean of 19.5. Their density-of-states mass, with all bands and valleys, is 14.3 mₑ. At the edge's own wavevector, the next band lies 0.47 eV lower. Among the states within 0.1 eV of the edge, that vertical distance falls to about 0.16 eV.", "HSE06 puts the conduction bottom at zone-boundary point k = (0.5, 0.5, −0.5), so the electrons' masses may differ from these."], "on_the_method": {"known_error": "We have no test on crystals of molecules or on bands as narrow as its electrons' and holes', whose masses depend strongly on the functional, and whose real carriers often hop as small polarons."}}, "run_times": {"this_property": ["r²SCAN+rVV10 single point with band energies, 5 runs (35 atoms, 30 k-points): from 11 s (bands at 1 k-point) to 48 s (bands at 320 k-points) on 16 vCPUs (AMD EPYC), summing to 2.2 min.", "BoltzTraP2, band interpolation and Boltzmann transport (35 atoms, 5 bands, 343 irreducible k-points): 3 s on 4 vCPUs (Intel Xeon).", "Together these used 36 vCPU-minutes."]}}